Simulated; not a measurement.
{"formula": "Zr3C", "space_group": "Immm", "property": "optical response and colour of a metal", "method": {"name": "r²SCAN", "program": "dft", "known_error": "In our tests on 21 metals, its reflectance near 633 nm missed the measured one by 4 percentage points in the median, but by 19 to 28 in copper, TiN and AuAl₂, and in an earlier test by 38 in VN."}, "notes": ["The spectrum is that of independent particles, without local fields or spin–orbit coupling. The free electrons' damping isn't calculated, but taken as 0.1 eV. The transitions between bands are smeared by 0.1 eV, and their lifetimes, which would smooth peaks and dips, are left out.", "A reflectance is a flat surface's at normal incidence, and the colour is that of its mirror reflection in daylight. They and ε are means over polarisations. The film is free-standing and has that mean ε, and the sunlight is AM1.5G. The sphere is far smaller than the wavelength, and a value for a range is a mean over photon energy.", "The lowest plasmon is taken as the first energy at which ε₁ rises through zero with an ε₂ under 2, or under 5 if that zero is sharp. The strongest peak of energy loss can lie far higher. Over 8 eV ε₁ often grazes zero, so the plasmon can be many eV wide, and another zero could have counted. Its energy hasn't been tested against measurement."], "values": {"unscreened_plasma_energy_of_free_electrons_eV": 3.59, "least_unscreened_plasma_energy_over_polarisations_eV": 3.11, "polarisation_of_plasmon_and_onset": "along a", "lowest_plasmon_eV": 17.25, "interband_onset_eV": null, "reflectance_percent": {"450 nm": 47, "550 nm": 45, "633 nm": 47, "650 nm": 47}, "permittivity_at_633_nm": {"ε1": 1.7, "ε2": 16}, "interband_ε2": {"0.5 eV": 37, "0.75 eV": 27, "1 eV": 28, "1.25 eV": 25, "1.5 eV": 20, "2 eV": 15, "3 eV": 11, "5 eV": 8.7}, "colour_CIELAB": {"L*": 73, "a*": 1, "b*": -1, "C*": 1}, "sunlight_absorbed_by_an_opaque_piece_percent": 47, "daylight_through_a_10_nm_film_percent": 30, "width_of_hyperbolic_range_eV": 0.0, "absorption_of_a_small_sphere_in_water_um2_per_um3": {"400 to 700 nm": 17, "700 to 1350 nm": 6.5}, "mean_interband_ε2_from_800_to_2500_nm": 26}, "structure": {"cell": {"a": 3.351, "b": 4.57, "c": 10.095}, "sites": [["Zr", "2a", 0, 0, 0], ["Zr", "4i", 0, 0, 0.3455], ["C", "2d", 0.5, 0, 0.5]], "relaxed_in": "r²SCAN", "starting_structure": "a calculated one from the Open Quantum Materials Database"}, "ground_state": {"method": "r²SCAN", "program": "dft", "energy_above_hull_meV_per_atom": 95, "magnetic_order": "none"}, "notes_on_the_results": {"notes": ["The free electrons' plasma energy is 3.59 eV (4.3 along a, 3.2 along b and 3.1 along c). The plasmon is given for light polarised along a, where the crystal conducts best. That polarisation's ε₁ first rises through zero at 1.84 eV, but with an ε₂ of 9.9 that is too damped to count as a plasmon. The lowest zero that is sharp, or has little loss, is the plasmon at 17.25 eV.", "For light polarised along a, the ε₂ of the transitions between bands is already over 1 at 0.3 eV, the lowest energy that is looked at, so no onset is given. A clear window, in which it stays under 1 just above the plasmon, is looked for only where the plasmon lies under 5 eV.", "At 633 nm, by axis, ε is 1.3 + 10i along a, 2.8 + 17i along b and 1.1 + 20i along c. Depending on the polarisation, it reflects 40% along a, 49% along b and 53% along c, a contrast of 13 points.", "The absorption of a small sphere of it in water has no strong, clear peak between 0.5 and 5 eV, but rises to 54 μm² per μm³ by 5 eV. The sphere's plasmon needs ε₁ near −3.5 and a small ε₂.", "From 3.42 eV to 5.67 eV, ε₁ is negative for one polarisation and positive for another, and that is the widest of several such stretches. But to count as hyperbolic it has to be larger in size than ε₂ in both, and no such range is 0.05 eV wide. Within that stretch it comes nearest at 4.75 eV, where ε is −2.9 + 9.7i along a, 1.0 + 8.6i along b and 2.6 + 8.5i along c."]}, "run_times": {"this_property": ["r²SCAN single point with independent-particle optics (4 atoms, 960 k-points, 480-point k-mesh for the optics, 60 bands, k·p interpolation between the k-points): 37 s on 4 vCPUs (AMD EPYC)."]}}